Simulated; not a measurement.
{"formula": "SrAu2Sn2", "space_group": "C2/m", "property": "Mössbauer parameters", "of": {"nucleus": "119Sn"}, "method": {"name": "r²SCAN", "program": "dft", "known_error": "In our tests its isomer shifts missed 27 measured ones by 0.12 mm/s on average, and its splittings were typically a quarter off, and too large for tin(II)."}, "notes": ["The parameters are for atoms at rest. Velocities are for the γ ray of 23.87 keV. The splitting has the sign of eQVzz, for the excited level's tabulated quadrupole moment Q of −132 mb (Stone, IAEA, INDC(NDS)-0833, 2021).", "The isomer shift is against CaSnO₃ or SnO₂, from the density at the nucleus by a straight line that is fitted to the measured shifts of 27 sites. How well it ranks similar crystals hasn't been tested.", "Spin–orbit coupling is left out, which can move the gradients at and beside Au and Sn. In our tests it moved some heavy elements' by next to nothing, and Bi's in Bi₂Se₃ by over half."], "caution": "The crystal's structure or ground state is in some doubt; see the notes after the results.", "structure": {"cell": {"a": 6.757, "b": 6.912, "c": 6.276, "beta": 119.43}, "sites": [["Sr", "2a", 0, 0, 0], ["Au", "4h", 0, 0.21, 0.5], ["Sn", "4i", 0.4021, 0, 0.7366]], "relaxed_in": "r²SCAN", "starting_structure": "a calculated one from the Alexandria database"}, "values": {"sites": {"Sn": {"isomer_shift_mm_per_s": 1.98, "quadrupole_splitting_mm_per_s": -0.64, "Vzz_1e21_V_per_m2": 7.55, "asymmetry": 0.36, "Vzz_axis": "towards a neighbouring Sn"}}}, "ground_state": {"method": "r²SCAN", "program": "dft", "energy_above_hull_meV_per_atom": 28, "magnetic_order": "none"}, "notes_on_the_results": {"notes": ["By Löwdin's projections, Sn's valence shell holds 1.47 s and 2.96 p electrons, of which the p orbital along the axis of Vzz holds 0.87 electrons, and the two across it 1.05 each on average. These counts move charge from anions to cations, so they compare only between sites with like neighbours, and to about 0.03 electron. In our tests an imbalance of under 0.2 electron followed the gradient poorly. In a few test crystals an s electron was worth about +3.6 mm/s of shift, and a p electron −0.4.", "The remaining notes are on the crystal's structure and ground state.", "The crystal lies 28 meV per atom above another structure of this formula, one from the Materials Project in space group P4/nmm."]}, "run_times": {"this_property": ["r²SCAN single point with electric field gradients, 2 runs (5 atoms): 15 s (3,120 k-points) and 15 s (1,690 k-points) on 16 vCPUs.", "r²SCAN single point (5 atoms, 800 k-points): 46 s on 4 vCPUs (Intel Xeon).", "Together these used 11 vCPU-minutes."]}}